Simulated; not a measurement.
{"formula": "Hf2Nb4Al3C3", "space_group": "C2/c", "property": "orbital make-up of the electronic states", "method": {"name": "r²SCAN, with Löwdin's projections of the states", "program": "our DFT code", "known_error": "In our tests on 61 crystals, our DFT code and VASP agreed within 0.05 eV on a centre and 1 point on a share nine times in ten, but another choice of orbitals often changes a share by 10 to 60% of itself, and typically moves a centre by 0.1 eV, or by 0.3 for an early metal's d and 0.7 for a metal's p."}, "notes": ["Our DFT code projects the states on free atoms' orbitals, made orthogonal by Löwdin's method, and our own script averages over energy, so counts and shares are approximate.", "A shell's centre is the mean energy of the middle 80% of its filled states, over all its element's atoms, and its marks are the means around their 10% and 90% points. Its count includes its share of the bonds, so a formally empty shell has one too.", "Energies are from the Fermi level, and states are counted down to −17 eV. A shell may have gaps between its marks, so its centre is a mean and needn't be a level. Weight in a distant band can pull a mark far out, and the centre too.", "Densities of states are of both spins, and are converged to about 5%, except beside narrow peaks and in dips. Those at the Fermi level are averaged over about 0.1 eV, so beside a steep edge they take in its tail.", "The rest of the states lies in shells that aren't named, such as most elements' outer s, or in no orbital, as between the atoms. Most metals' empty p shells aren't projected on, so their neighbours' counts and shares take in part of that weight.", "These states are calculated without spin–orbit coupling, which would split Hf 5d."], "values": {"filled_shells": {"Hf 5d": {"electrons_per_atom": 3.0, "centre_eV": -2.87, "lower_mark_eV": null, "upper_mark_eV": -0.6}, "Nb 4d": {"electrons_per_atom": 4.1, "centre_eV": -3.06, "lower_mark_eV": null, "upper_mark_eV": -0.7}, "Al 3p": {"electrons_per_atom": 2.2, "centre_eV": -2.84, "lower_mark_eV": -6.5, "upper_mark_eV": -1.0}, "C 2p": {"electrons_per_atom": 3.2, "centre_eV": -4.3, "lower_mark_eV": -5.8, "upper_mark_eV": -2.7}}, "states_at_the_fermi_level_per_eV_per_atom": 0.31, "mean_states_per_eV_per_atom_in_ranges_from_the_fermi_level": {"−1.5 to 0 eV": 0.42, "−0.3 to 0 eV": 0.31, "0 to 0.3 eV": 0.31, "0 to 1.5 eV": 0.44}, "shares_at_the_fermi_level_percent": {"Nb 4d": 59, "Hf 5d": 20, "Al 3p": 11, "C 2p": 5, "the rest": 5}, "states_at_the_fermi_level_per_eV_per_atom_of_its_element": {"Hf 5d": 0.38, "Nb 4d": 0.56, "Al 3p": 0.14, "C 2p": 0.067}}, "structure": {"cell": {"a": 9.454, "b": 5.458, "c": 14.42, "beta": 102.72}, "sites": [["Hf", "8f", 0.0494, 0.0825, 0.9031], ["Nb", "8f", 0.1119, 0.4134, 0.0853], ["Nb", "8f", 0.2228, 0.4179, 0.4147], ["Al", "4e", 0, 0.5383, 0.25], ["Al", "8f", 0.1895, 0.1056, 0.2509], ["C", "4c", 0.25, 0.25, 0], ["C", "8f", 0.0834, 0.2501, 0.5]], "relaxed_in": "r²SCAN", "starting_structure": "a calculated one from the Open Quantum Materials Database"}, "ground_state": {"method": "r²SCAN", "program": "our DFT code", "energy_above_hull_meV_per_atom": 34, "magnetic_order": "none"}, "notes_on_the_results": {"notes": ["Part of Hf 5d lies far down, among the s bands, which pull its lower mark down to −7.9 eV, so that isn't given as a value.", "Part of Nb 4d lies far down, among the s bands, which pull its lower mark down to −7.3 eV, so that isn't given as a value.", "Within 1.5 eV of the Fermi level the density of states, per eV and atom and averaged over about 0.1 eV, is highest (0.71) at the lower end of that range. Within 1.5 eV of the Fermi level it is lowest (0.30) at −0.25 eV."]}, "run_times": {"this_property": ["Our DFT code, r²SCAN single point with density of states (24 atoms, 8×8×8 k-mesh, 14×14×14 k-mesh for the density of states): 4.0 min on 16 vCPUs (AMD EPYC)."]}}